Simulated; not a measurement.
{"formula": "Ni9RuAl2", "space_group": "P4/mmm", "property": "plasma frequency and Fermi velocity", "method": {"name": "r²SCAN", "program": "The DFT code and BoltzTraP2 26.3.1", "known_error": "In our tests on 28 metals, its plasma frequencies missed the measured ones by 13% in the median and were mostly too high, most of all in the magnets Fe and FeSn, at 1.7 and 2.6 times the measured."}, "notes": ["BoltzTraP2 interpolated the bands from 945 irreducible k-points. The sums over the Fermi surface are at 300 K, without spin–orbit coupling. The plasma frequency is Drude's, unscreened. All electrons are taken to have one mean free path λ, which isn't calculated. Correlations that make electrons heavier are left out.", "These are the figures of the magnetic order that is given, and can change much with that order.", "The remaining notes are on the crystal's structure and ground state.", "r²SCAN can give a metal moments that are too large, or that the real one lacks, and can choose the wrong order."], "caution": "The crystal's structure or ground state is in some doubt; see the notes after the results.", "structure": {"cell": {"a": 3.558, "c": 10.596}, "sites": [["Ni", "1a", 0, 0, 0], ["Ni", "2e", 0, 0.5, 0.5], ["Ni", "2g", 0, 0, 0.3347], ["Ni", "4i", 0, 0.5, 0.1691], ["Ru", "1c", 0.5, 0.5, 0], ["Al", "2h", 0.5, 0.5, 0.3369]], "relaxed_in": "r²SCAN", "starting_structure": "a calculated one, made by putting other elements into a structure from the Materials Project or the Crystallography Open Database and relaxing it with the learned potential PET-OMat"}, "values": {"plasma_frequency_eV": 4.23, "rms_fermi_velocity_1e5_m_per_s": 3.26, "resistivity_times_mean_free_path_1e-16_ohm_m2": 11.0, "lowest_plasma_frequency_eV": 4.0, "highest_plasma_frequency_eV": 4.34, "resistivity_times_mean_free_path_along_best_axis_1e-16_ohm_m2": 10.4, "resistivity_times_mean_free_path_along_worst_axis_1e-16_ohm_m2": 12.7, "spin_polarisation_of_current_percent": 52}, "ground_state": {"method": "r²SCAN", "program": "dft", "energy_above_hull_meV_per_atom": 36, "magnetic_order": "ferromagnetic"}, "notes_on_the_results": {"notes": ["The plasma frequency is 4.34 eV in the ab plane and 4.00 along c, with a root mean square of 4.23.", "The resistivity times λ is 10.4 × 10⁻¹⁶ Ω m² in the ab plane and 12.7 along c, with a harmonic mean of 11.0.", "The mean plasma frequency is 3.69 eV for the majority spin and 2.08 eV for the minority spin, which add in squares. In these sums the two spins have 0.21 and 0.51 states per eV and atom, with root-mean-square velocities of 5.24 and 1.91 × 10⁵ m/s. With one relaxation time, the current's spin polarisation is 52%, in favour of the majority spin.", "The remaining notes are on the crystal's structure and ground state.", "The ground state leaves out spin–orbit coupling, which is strong on Ru, and can change or remove the moments, and with them the order and any gap."]}, "run_times": {"this_property": ["r²SCAN single point with band energies, 9 runs (12 atoms, 784 k-points, spin-polarised): from 15 s (bands at 60 k-points) to 50 s (bands at 320 k-points) on 16 vCPUs, summing to 4.9 min.", "BoltzTraP2, band interpolation and Boltzmann transport, 4 runs (12 atoms): from 17 s (18 bands, 60 irreducible k-points) to 24 s (21 bands, 945 irreducible k-points) on 4 vCPUs (AMD EPYC), summing to 80 s.", "Together these used 84 vCPU-minutes."]}}